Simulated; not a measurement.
{"formula": "Y3Co7Al2", "space_group": "R-3m", "property": "magnetic ground state among collinear orders", "method": {"name": "r²SCAN", "program": "dft", "known_error": "On metals of V to Ni other than oxides and halides in our tests, it told rightly whether a magnet has a net moment or is an antiferromagnet in 82 of 96, made strong magnets' net moments 14% too large on average, and gave moments to 13 of 22 that have no magnetic order. Its competing phases and elements may have used any of our builds. Put on one zero, their energies agreed within 0.13 meV per atom in nine of ten, but about one magnetic run in fifty ended in another state."}, "notes": ["The moments are spins alone, and a site's is that within a sphere whose radius is about 0.4 of its atom's shortest bond.", "A label such as Y2 counts that element's sites, in the structure's order.", "r²SCAN puts the magnetic metals Cr, Fe and Co too low in energy beside many of their compounds, so one that has been made can seem unstable, most of all where that element is among its competing phases.", "Plain r²SCAN's moments in the antiferromagnetic metals that we tested were about right where the measured ones are large, but 1 to 2 μB too high where those are about 2 μB or less. Plain r²SCAN also gives moments, small or large, to many metals that have no magnetic order."], "caution": "Some of these results are doubtful; see the notes after them.", "values": {"magnetic_order": "antiferromagnetic", "kind_of_order_is_decided_in_this_method": true, "net_moment_μB_per_formula_unit": 0.0, "site_moments_μB": {"Y2": [0.26, -0.26], "Co1": [1.84, -1.84], "Co2": [1.41, -1.41]}, "list_of_orders": [{"order": "the ground state's order (spins opposed in none of the Co1–Co2 pairs at 2.45 Å, none of the Co2–Co2 pairs at 2.61 Å and all at 3.98 Å)", "energy_meV_per_magnetic_atom": -17.2}, {"order": "parallel spins", "energy_meV_per_magnetic_atom": 0}, {"order": "spins opposed in none of the Co1–Co2 pairs at 2.45 Å, 2/3 of the Co2–Co2 pairs at 2.61 Å and 2/3 at 3.98 Å", "energy_meV_per_magnetic_atom": 44}]}, "structure": {"cell": {"a": 5.171, "c": 23.564}, "sites": [["Y", "3a", 0, 0, 0], ["Y", "6c", 0, 0, 0.1404], ["Co", "3b", 0, 0, 0.5], ["Co", "18h", 0.1641, 0.8359, 0.4167], ["Al", "6c", 0, 0, 0.3314]], "relaxed_in": "r²SCAN", "starting_structure": "a calculated one from the Alexandria database"}, "ground_state": {"method": "r²SCAN", "program": "dft", "energy_above_hull_meV_per_atom": 37}, "notes_on_the_results": {"notes": ["By their coarse meshes of k-points, the list's energies can be several meV off.", "Spins are parallel out to 2.62 Å, and opposed in all of the Co2–Co2 pairs at 3.93 Å and in none at 4.19 Å. The spins form (001) layers 2.0 to 3.9 Å apart, three up and three down.", "This is the lowest state found from 19 collinear starts. The list's distances and energies, per Co, are from rougher runs with fewer k-points, on the structure relaxed from parallel spins. With the two compared states relaxed and with the full k-points, this state lies 19.0 meV per Co below parallel spins. The list leaves out further states, from +48 up."]}}